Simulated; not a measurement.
{"formula": "LaPd4In6", "space_group": "P-6m2", "property": "orbital make-up of the electronic states", "method": {"name": "r²SCAN, with Löwdin's projections of the states", "program": "our DFT code", "known_error": "In our tests on 61 crystals, our DFT code and VASP agreed within 0.05 eV on a centre and 1 point on a share nine times in ten, but another choice of orbitals often changes a share by 10 to 60% of itself, and typically moves a centre by 0.1 eV, or by 0.3 for an early metal's d and 0.7 for a metal's p."}, "notes": ["Our DFT code projects the states on free atoms' orbitals, made orthogonal by Löwdin's method, and our own script averages over energy, so counts and shares are approximate.", "A shell's centre is the mean energy of the middle 80% of its filled states, over all its element's atoms, and its marks are the means around their 10% and 90% points. Its count includes its share of the bonds, so a formally empty shell has one too.", "Energies are from the Fermi level, and states are counted down to −12 eV, or −17 for La 5d, In 5s and In 5p. A shell may have gaps between its marks, so its centre is a mean and needn't be a level. Weight in a distant band can pull a mark far out, and the centre too.", "Densities of states are of both spins, and are converged to about 5%, except beside narrow peaks and in dips. Those at the Fermi level are averaged over about 0.1 eV, so beside a steep edge they take in its tail.", "The rest of the states lies in shells that aren't named, such as most elements' outer s, or in no orbital, as between the atoms. Most metals' empty p shells aren't projected on, so their neighbours' counts and shares take in part of that weight.", "The d shell of La is wide enough to take in part of the neighbours' states, so its weight in the filled states and at the Fermi level can be too high.", "The f shell of La is empty in the free atom, so its count is mixed in from other states, and its weight in the filled states and at the Fermi level depends much on the projection.", "These states are calculated without spin–orbit coupling, which would split In 5p."], "structure": {"cell": {"a": 7.817, "c": 4.348}, "sites": [["La", "1a", 0, 0, 0], ["Pd", "1c", "1/3", "2/3", 0], ["Pd", "3k", 0.7942, 0.2058, 0.5], ["In", "3j", 0.5345, 0.4655, 0], ["In", "3k", 0.1964, 0.8036, 0.5]], "relaxed_in": "r²SCAN", "starting_structure": "a calculated one from the Alexandria database"}, "values": {"filled_shells": {"La 5d": {"electrons_per_atom": 2.0, "centre_eV": -2.19, "lower_mark_eV": -5.9, "upper_mark_eV": -0.3}, "La 4f": {"electrons_per_atom": 0.1, "centre_eV": -1.59, "lower_mark_eV": -4.1, "upper_mark_eV": -0.2}, "Pd 4d": {"electrons_per_atom": 9.3, "centre_eV": -3.22, "lower_mark_eV": -4.6, "upper_mark_eV": -2.0}, "In 5s": {"electrons_per_atom": 1.1, "centre_eV": -5.78, "lower_mark_eV": -8.6, "upper_mark_eV": -1.4}, "In 5p": {"electrons_per_atom": 2.0, "centre_eV": -3.31, "lower_mark_eV": -7.3, "upper_mark_eV": -0.6}}, "states_at_the_fermi_level_per_eV_per_atom": 0.37, "mean_states_per_eV_per_atom_in_ranges_from_the_fermi_level": {"−1.5 to 0 eV": 0.44, "−0.3 to 0 eV": 0.38, "0 to 0.3 eV": 0.36, "0 to 1.5 eV": 0.4}, "shares_at_the_fermi_level_percent": {"In 5p": 44, "Pd 4d": 20, "La 5d": 18, "In 5s": 9, "La 4f": 2, "the rest": 6}, "states_at_the_fermi_level_per_eV_per_atom_of_its_element": {"La 5d": 0.73, "La 4f": 0.098, "Pd 4d": 0.2, "In 5s": 0.061, "In 5p": 0.3}}, "ground_state": {"method": "r²SCAN", "program": "our DFT code", "energy_above_hull_meV_per_atom": 18, "magnetic_order": "none"}, "notes_on_the_results": {"notes": ["Within 1.5 eV of the Fermi level the density of states, per eV and atom and averaged over about 0.1 eV, is highest (1.18) at the upper end of that range. Within 1.5 eV of the Fermi level it is lowest (0.26) at +0.50 eV."]}, "run_times": {"this_property": ["Our DFT code, r²SCAN single point with density of states (11 atoms, 288 k-points, 1,500-point k-mesh for the density of states): 36 s on 16 vCPUs (AMD EPYC)."]}}